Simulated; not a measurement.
{"formula": "Ca5Ga4Al", "space_group": "P4/mmm", "property": "relaxed structure and formation energy", "method": {"name": "r²SCAN", "program": "dft", "known_error": "On alloys and other crystals with few anions or none in our tests, it missed measured formation enthalpies by 0.05 eV per atom and volumes by 1.5% on average. Its competing phases and elements may have used any of our builds. Put on one zero, their energies agreed within 0.13 meV per atom in nine of ten, but about one magnetic run in fifty ended in another state."}, "notes": ["A learned potential took the relaxation's first steps, and DFT finished it. No distortion of lower symmetry was looked for, except any that an order of spins or orbitals brings, so the crystal may be unstable against one.", "The hull is built from a list of measured and predicted phases of these elements, in the same method. Most of those were relaxed by a learned potential and then loosely by DFT, which in a few left the potential's cell as it was.", "The states at the Fermi level are averaged over about 0.1 eV.", "A label such as Ca1 counts that element's sites, in the structure's order.", "The formation energy is relative to fcc Ca, α-Ga and fcc Al.", "Our list of phases has no other structure of this formula, so none was compared."], "values": {"formation_energy_eV_per_atom": -0.423, "energy_above_hull_meV_per_atom": 74, "cohesive_energy_eV_per_atom": 2.96, "band_gap_eV": 0.0, "states_at_fermi_level_per_eV_per_atom": 0.43, "unenhanced_sommerfeld_coefficient_mJ_per_K2_per_mol_of_atoms": 1.02, "density_g_per_cm3": 3.43, "volume_Å3_per_atom": 24.51, "magnetic_order": "none", "dimensions_of_bonding": 3, "is_polar": false, "nearest_neighbours_Å": {"Ca–Ga": 3.14, "Ca–Al": 3.21}, "neighbours": {"Ca1": "8 Ga at 3.16 Å and 6 Ca (2 at 3.64 and 4 at 3.66 Å)", "Ca2": "8 Ga (4 at 3.16 and 4 at 3.17 Å) and 6 Ca (1 at 3.62, 1 at 3.64 and 4 at 3.66 Å)", "Ca3": "4 Ga at 3.14 Å, 4 Al at 3.21 Å and 5 Ca (1 at 3.62 and 4 at 3.66 Å)", "Ga1": "8 Ca at 3.16 Å", "Ga2": "8 Ca (4 at 3.14 and 4 at 3.17 Å) [cube]", "Al": "8 Ca at 3.21 Å"}, "shortest_distances_of_other_pairs_Å": {"Ga–Ga": 3.62, "Al–Al": 3.66, "Ga–Al": 3.69}, "lowest_mixture_of_other_formulas": [{"formula": "Ca8Ga7", "space_group": "P2_13", "share_of_atoms": 0.825, "formation_energy_eV_per_atom": -0.519, "structure_is_by_analogy": true}, {"formula": "CaAl2", "space_group": "Fd-3m", "share_of_atoms": 0.135, "formation_energy_eV_per_atom": -0.363, "structure_is_from": "the Materials Project"}, {"formula": "Ca3Ga3Al2", "space_group": "Cmcm", "share_of_atoms": 0.04, "formation_energy_eV_per_atom": -0.508, "structure_is_from": "Alexandria"}], "energy_above_that_mixture_meV_per_atom": 74}, "structure": {"cell": {"a": 3.655, "c": 18.341}, "sites": [["Ca", "1a", 0, 0, 0], ["Ca", "2g", 0, 0, 0.1984], ["Ca", "2g", 0, 0, 0.3958], ["Ga", "2h", 0.5, 0.5, 0.0988], ["Ga", "2h", 0.5, 0.5, 0.2986], ["Al", "1d", 0.5, 0.5, 0.5]], "relaxed_in": "r²SCAN", "before_relaxation": {"source": "a calculated one from the Alexandria database", "space_group": "P4/mmm", "cell": {"a": 3.713, "c": 18.08}, "sites": [["Ca", "1a", 0, 0, 0], ["Ca", "2g", 0, 0, 0.1994], ["Ca", "2g", 0, 0, 0.3976], ["Ga", "2h", 0.5, 0.5, 0.0991], ["Ga", "2h", 0.5, 0.5, 0.3001], ["Al", "1d", 0.5, 0.5, 0.5]]}}, "notes_on_the_results": {"notes": ["No moments survive from a start with parallel spins."]}, "run_times": {"relaxation_and_ground_state": ["The learned potential PET-MAD, first guess at the structure, which DFT may not use (10 atoms): 15 s on 4 vCPUs (AMD EPYC).", "r²SCAN single point, 4 runs (10 atoms): from 9 s (128 k-points, light settings) to 23 s (392 k-points) on 4 vCPUs (AMD EPYC), summing to 62 s.", "r²SCAN relaxation (10 atoms, 144 k-points, 4 steps): 17 s on 4 vCPUs (AMD EPYC).", "r²SCAN single point with band energies (10 atoms, 256 k-points, bands at 124 k-points): 10 s on 16 vCPUs (AMD EPYC).", "Together these used 8.9 vCPU-minutes."]}}